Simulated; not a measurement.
{"formula": "MgZnNiTi3O9", "space_group": "P3", "property": "infrared spectrum", "method": {"name": "r²SCAN+U (U = 2.4 eV on Ni and 1.4 eV on Ti), from the harmonic vibrations at Γ and the Born charges, with those charges from Berry phases, and with the electronic permittivity in HSE06", "program": "dft", "known_error": "In our tests of r²SCAN on 200 measured infrared and Raman lines of 41 crystals, half of the frequencies were within 1.6% and nine in ten within 7%, soft ones worst, but no intensity was compared with a measurement; none of those tests was on a magnet."}, "notes": ["In our tests HSE06's electronic permittivity was 5% below the measured one in MnO, and 7 to 25% below PBEsol+U's in four oxides.", "By symmetry, the optical modes are 29A + 29E, seen in both Raman and infrared spectra.", "Only a few kinds of bond are examined in naming a mode's motion, so it may also stretch others.", "The lines are at their harmonic, transverse frequencies. Stability away from Γ wasn't calculated. Intensities are areas, averaged over directions and for a mole of the formula as it's written. A relative one has the largest as 100. Brackets give the direction of the field that is absorbed. Only the main shares of the kinetic energy are given.", "The remaining notes are on the crystal's structure and ground state.", "In our tests on oxides of divalent Mn or Ni, the gap in r²SCAN with a U was mostly too narrow, by up to 1.8 eV.", "r²SCAN+U can choose the wrong magnetic order, or give one to a crystal that really has none."], "caution": "The crystal's structure or ground state is in some doubt; see the notes after the results.", "structure": {"cell": {"a": 5.058, "c": 13.861}, "sites": [["Mg", "1a", 0, 0, 0], ["Mg", "1b", "1/3", "2/3", 0.3322], ["Zn", "1a", 0, 0, 0.7125], ["Zn", "1c", "2/3", "1/3", 0.6578], ["Ni", "1b", "1/3", "2/3", 0.0379], ["Ni", "1c", "2/3", "1/3", 0.3705], ["Ti", "1a", 0, 0, 0.2089], ["Ti", "1a", 0, 0, 0.4971], ["Ti", "1b", "1/3", "2/3", 0.5406], ["Ti", "1b", "1/3", "2/3", 0.8325], ["Ti", "1c", "2/3", "1/3", 0.1638], ["Ti", "1c", "2/3", "1/3", 0.8743], ["O", "3d", 0.0175, 0.6473, 0.9338], ["O", "3d", 0.0201, 0.7049, 0.5988], ["O", "3d", 0.0357, 0.3522, 0.4397], ["O", "3d", 0.3141, 0.0166, 0.1071], ["O", "3d", 0.3518, 0.3141, 0.2665], ["O", "3d", 0.3705, 0.0176, 0.7746]], "relaxed_in": "r²SCAN+U (U = 2.4 eV on Ni and 1.4 eV on Ti)", "starting_structure": "a calculated one from the Materials Project"}, "values": {"infrared_active_lines": 58, "strongest_line_cm-1": 533, "its_intensity_km_per_mol": 3672, "total_intensity_km_per_mol": 17292, "highest_polar_longitudinal_frequency_cm-1": 801, "lines": [{"frequency_cm-1": 83, "symmetry": "E (⊥ c)", "relative_intensity": 0, "raman_active": true, "kinetic_energy": "Ti 39%, O 33%"}, {"frequency_cm-1": 97, "symmetry": "E (⊥ c)", "relative_intensity": 0, "raman_active": true, "kinetic_energy": "Ti 31%, Zn 30%, O 26%"}, {"frequency_cm-1": 135, "symmetry": "A (∥ c)", "relative_intensity": 0, "raman_active": true, "kinetic_energy": "Zn 94%"}, {"frequency_cm-1": 164, "symmetry": "A (∥ c)", "relative_intensity": 0, "raman_active": true, "kinetic_energy": "Zn 38%, O 24%, Ti 23%"}, {"frequency_cm-1": 167, "symmetry": "E (⊥ c)", "relative_intensity": 1, "raman_active": true, "kinetic_energy": "Zn 34%, Ni 30%, Ti 18%"}, {"frequency_cm-1": 170, "symmetry": "A (∥ c)", "relative_intensity": 0, "raman_active": true, "kinetic_energy": "Ni 42%, Ti 28%, O 26%"}, {"frequency_cm-1": 172, "symmetry": "E (⊥ c)", "relative_intensity": 1, "raman_active": true, "kinetic_energy": "Zn 40%, Ti 23%, O 19%"}, {"frequency_cm-1": 204, "symmetry": "A (∥ c)", "relative_intensity": 1, "raman_active": true, "kinetic_energy": "Ti 61%"}, {"frequency_cm-1": 211, "symmetry": "A (∥ c)", "relative_intensity": 0, "raman_active": true, "kinetic_energy": "Ti 50%, Ni 28%"}, {"frequency_cm-1": 213, "symmetry": "E (⊥ c)", "relative_intensity": 0, "raman_active": true, "kinetic_energy": "Zn 43%, Ni 22%, Ti 19%"}, {"frequency_cm-1": 223, "symmetry": "A (∥ c)", "relative_intensity": 0, "raman_active": true, "kinetic_energy": "Ti 89%"}, {"frequency_cm-1": 228, "symmetry": "E (⊥ c)", "relative_intensity": 3, "raman_active": true, "kinetic_energy": "Ni 46%, Ti 26%, O 17%"}, {"frequency_cm-1": 237, "symmetry": "A (∥ c)", "relative_intensity": 0, "raman_active": true, "kinetic_energy": "Ti 46%, Ni 28%"}, {"frequency_cm-1": 243, "symmetry": "A (∥ c)", "relative_intensity": 18, "raman_active": true, "kinetic_energy": "Ti 33%, O 28%, Ni 18%"}, {"frequency_cm-1": 257, "symmetry": "A (∥ c)", "relative_intensity": 1, "raman_active": true, "kinetic_energy": "Ti 52%, Ni 21%"}, {"frequency_cm-1": 265, "symmetry": "E (⊥ c)", "relative_intensity": 9, "raman_active": true, "kinetic_energy": "O 60%"}, {"frequency_cm-1": 279, "symmetry": "E (⊥ c)", "relative_intensity": 25, "raman_active": true, "kinetic_energy": "O 66%"}, {"frequency_cm-1": 282, "symmetry": "E (⊥ c)", "relative_intensity": 6, "raman_active": true, "kinetic_energy": "O 77%"}, {"frequency_cm-1": 293, "symmetry": "E (⊥ c)", "relative_intensity": 21, "raman_active": true, "kinetic_energy": "O 60%, Ti 17%"}, {"frequency_cm-1": 303, "symmetry": "E (⊥ c)", "relative_intensity": 26, "raman_active": true, "kinetic_energy": "O 75%"}, {"frequency_cm-1": 312, "symmetry": "E (⊥ c)", "relative_intensity": 28, "raman_active": true, "kinetic_energy": "O 75%, Ti 17%"}, {"frequency_cm-1": 327, "symmetry": "A (∥ c)", "relative_intensity": 19, "raman_active": true, "kinetic_energy": "O 42%, Mg 38%"}, {"frequency_cm-1": 327, "symmetry": "E (⊥ c)", "relative_intensity": 34, "raman_active": true, "kinetic_energy": "O 52%, Ti 24%, Mg 23%"}, {"frequency_cm-1": 335, "symmetry": "E (⊥ c)", "relative_intensity": 2, "raman_active": true, "kinetic_energy": "O 47%, Ti 31%, Mg 18%"}, {"frequency_cm-1": 336, "symmetry": "A (∥ c)", "relative_intensity": 0, "raman_active": true, "kinetic_energy": "O 46%, Mg 38%"}, {"frequency_cm-1": 347, "symmetry": "E (⊥ c)", "relative_intensity": 4, "raman_active": true, "kinetic_energy": "O 45%, Ti 29%, Mg 23%"}, {"frequency_cm-1": 363, "symmetry": "E (⊥ c)", "relative_intensity": 0, "raman_active": true, "kinetic_energy": "Ti 49%, O 39%"}, {"frequency_cm-1": 371, "symmetry": "E (⊥ c)", "relative_intensity": 0, "raman_active": true, "kinetic_energy": "O 44%, Ti 28%, Mg 28%"}, {"frequency_cm-1": 375, "symmetry": "A (∥ c)", "relative_intensity": 0, "raman_active": true, "kinetic_energy": "O 83%"}, {"frequency_cm-1": 376, "symmetry": "A (∥ c)", "relative_intensity": 0, "raman_active": true, "kinetic_energy": "O 85%"}, {"frequency_cm-1": 386, "symmetry": "A (∥ c)", "relative_intensity": 0, "raman_active": true, "kinetic_energy": "O 78%"}, {"frequency_cm-1": 395, "symmetry": "A (∥ c)", "relative_intensity": 0, "raman_active": true, "kinetic_energy": "O 98%"}, {"frequency_cm-1": 403, "symmetry": "E (⊥ c)", "relative_intensity": 0, "raman_active": true, "kinetic_energy": "O 81%, Ti 16%"}, {"frequency_cm-1": 410, "symmetry": "E (⊥ c)", "relative_intensity": 4, "raman_active": true, "kinetic_energy": "O 87%"}, {"frequency_cm-1": 415, "symmetry": "A (∥ c)", "relative_intensity": 0, "raman_active": true, "kinetic_energy": "O 62%, Mg 24%"}, {"frequency_cm-1": 417, "symmetry": "A (∥ c)", "relative_intensity": 0, "raman_active": true, "kinetic_energy": "O 68%, Mg 22%"}, {"frequency_cm-1": 434, "symmetry": "E (⊥ c)", "relative_intensity": 79, "raman_active": true, "kinetic_energy": "O 92%"}, {"frequency_cm-1": 473, "symmetry": "E (⊥ c)", "relative_intensity": 4, "raman_active": true, "kinetic_energy": "O 69%, Ti 27%"}, {"frequency_cm-1": 479, "symmetry": "E (⊥ c)", "relative_intensity": 0, "raman_active": true, "kinetic_energy": "O 77%, Ti 21%"}, {"frequency_cm-1": 482, "symmetry": "E (⊥ c)", "relative_intensity": 0, "raman_active": true, "kinetic_energy": "O 76%, Ti 21%"}, {"frequency_cm-1": 485, "symmetry": "A (∥ c)", "relative_intensity": 2, "raman_active": true, "kinetic_energy": "O 97%", "motion": "stretches Ti–O"}, {"frequency_cm-1": 498, "symmetry": "A (∥ c)", "relative_intensity": 8, "raman_active": true, "kinetic_energy": "O 93%", "motion": "stretches Ti–O"}, {"frequency_cm-1": 501, "symmetry": "A (∥ c)", "relative_intensity": 0, "raman_active": true, "kinetic_energy": "O 96%", "motion": "stretches Ti–O"}, {"frequency_cm-1": 507, "symmetry": "A (∥ c)", "relative_intensity": 32, "raman_active": true, "kinetic_energy": "O 75%, Ti 24%", "motion": "stretches Ti–O"}, {"frequency_cm-1": 533, "symmetry": "E (⊥ c)", "relative_intensity": 100, "raman_active": true, "kinetic_energy": "O 87%", "motion": "stretches Ti–O"}, {"frequency_cm-1": 559, "symmetry": "E (⊥ c)", "relative_intensity": 12, "raman_active": true, "kinetic_energy": "O 87%", "motion": "stretches Ti–O"}, {"frequency_cm-1": 565, "symmetry": "E (⊥ c)", "relative_intensity": 3, "raman_active": true, "kinetic_energy": "O 87%", "motion": "stretches Ti–O"}, {"frequency_cm-1": 602, "symmetry": "E (⊥ c)", "relative_intensity": 0, "raman_active": true, "kinetic_energy": "O 87%", "motion": "stretches Ti–O"}, {"frequency_cm-1": 609, "symmetry": "E (⊥ c)", "relative_intensity": 0, "raman_active": true, "kinetic_energy": "O 86%", "motion": "stretches Ti–O"}, {"frequency_cm-1": 611, "symmetry": "A (∥ c)", "relative_intensity": 0, "raman_active": true, "kinetic_energy": "O 86%", "motion": "stretches Ti–O"}, {"frequency_cm-1": 616, "symmetry": "A (∥ c)", "relative_intensity": 0, "raman_active": true, "kinetic_energy": "O 87%", "motion": "stretches Ti–O"}, {"frequency_cm-1": 626, "symmetry": "E (⊥ c)", "relative_intensity": 0, "raman_active": true, "kinetic_energy": "O 86%", "motion": "stretches Ti–O"}, {"frequency_cm-1": 690, "symmetry": "A (∥ c)", "relative_intensity": 15, "raman_active": true, "kinetic_energy": "O 95%", "motion": "stretches Ti–O"}, {"frequency_cm-1": 697, "symmetry": "A (∥ c)", "relative_intensity": 0, "raman_active": true, "kinetic_energy": "O 96%", "motion": "stretches Ti–O"}, {"frequency_cm-1": 705, "symmetry": "A (∥ c)", "relative_intensity": 0, "raman_active": true, "kinetic_energy": "O 94%", "motion": "stretches Ti–O"}, {"frequency_cm-1": 707, "symmetry": "A (∥ c)", "relative_intensity": 0, "raman_active": true, "kinetic_energy": "O 98%", "motion": "stretches Ti–O"}, {"frequency_cm-1": 766, "symmetry": "A (∥ c)", "relative_intensity": 0, "raman_active": true, "kinetic_energy": "O 81%, Ti 18%", "motion": "stretches Ti–O"}, {"frequency_cm-1": 770, "symmetry": "A (∥ c)", "relative_intensity": 0, "raman_active": true, "kinetic_energy": "O 81%, Ti 18%", "motion": "stretches Ti–O"}]}, "ground_state": {"method": "r²SCAN+U", "program": "dft", "energy_above_hull_meV_per_atom": 12, "magnetic_order": "ferrimagnetic", "kind_of_order_is_decided_in_this_method": false}, "notes_on_the_results": {"notes": ["The Born charges, as means over directions and each element's atoms, are 2.40 for Mg, 2.58 for Zn, 2.32 for Ni, 4.92 for Ti and −2.45 for O. A line's dipole needn't follow from the mean Born charges, since their principal values run from 3.36 to 5.77 for Ti and from −3.73 to −1.27 for O.", "The remaining notes are on the crystal's structure and ground state.", "The magnetic order is undecided, since the lowest states are too close to rank with confidence. Its opposed Ni moments are equal, as in an antiferromagnet, and it counts as ferrimagnetic only because no symmetry relates their sites."]}, "run_times": {"this_property": ["r²SCAN+U finite-difference Γ-point phonons with their ground state (30 atoms, 36 k-points, spin-polarised): 13 min on 16 vCPUs (AMD EPYC).", "r²SCAN+U single point with Berry-phase polarisation, 61 runs (30 atoms, 50 k-points, spin-polarised): 16 to 54 s each on 16 vCPUs (AMD EPYC), summing to 31 min.", "HSE06 single point (30 atoms, 9 k-points, spin-polarised): 41 s on 16 vCPUs (AMD EPYC).", "HSE06 DFPT permittivity and Born charges with their ground state (30 atoms, 9 k-points, further k-points of its own for the field's response, spin-polarised): 7.1 min on 16 vCPUs (AMD EPYC).", "Together these used 14 vCPU-hours."]}}